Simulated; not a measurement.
{"formula": "Ni14IrZn", "space_group": "Amm2", "property": "Bader charges", "method": {"name": "r²SCAN, with Bader's analysis of the density", "program": "our DFT code", "known_error": "In our tests on over 100 crystals, our DFT code's and VASP's mean charges of an element differed by 0.01 e in the median, and by about 0.3 e at most, in perchlorates, where our DFT code's match a calculation with all the electrons."}, "notes": ["Sites are numbered by element in the order of the structure's list, and are given only where an element's atoms differ by 0.05 e or more.", "A Bader charge is not an oxidation state: in a salt it's usually smaller, and in an alloy it also counts how the atoms share the space.", "Our own script averages the atoms' charges, and gives any maximum of the density on a bond between two like atoms of a non-metal or metalloid to those atoms.", "Electrons between the atoms, as in an electride, count as an atom's unless the density has a maximum there.", "The values leave out spin–orbit coupling.", "The remaining notes are on the crystal's structure and ground state.", "r²SCAN can give a metal moments that are too large, or that the real one lacks, and can choose the wrong order."], "values": {"mean_charges_e": {"Ni": 0.02, "Ir": -0.65, "Zn": 0.41}, "charges_of_unlike_sites_e": {"Ni1": 0.02, "Ni2": -0.05, "Ni3": 0.03, "Ni4": 0.05, "Ni5": -0.01, "Ni6": 0.02, "Ni7": 0.02}, "mean_basin_volumes_Å3": {"Ni": 10.7, "Ir": 16.0, "Zn": 9.9}}, "structure": {"cell": {"a": 8.141, "b": 4.991, "c": 8.643}, "sites": [["Ni", "2a", 0, 0, 0], ["Ni", "2a", 0, 0, 0.5005], ["Ni", "4c", 0.2461, 0, 0.1667], ["Ni", "4c", 0.2468, 0, 0.6659], ["Ni", "4d", 0, 0.2511, 0.2492], ["Ni", "4e", 0.5, 0.2487, 0.5829], ["Ni", "8f", 0.2447, 0.251, 0.9178], ["Ir", "2b", 0.5, 0, 0.8326], ["Zn", "2b", 0.5, 0, 0.333]], "relaxed_in": "r²SCAN", "starting_structure": "a calculated one from the Alexandria database"}, "ground_state": {"method": "r²SCAN", "program": "our DFT code", "energy_above_hull_meV_per_atom": 34, "magnetic_order": "ferromagnetic"}, "run_times": {"this_property": ["Our DFT code, r²SCAN single point with Bader charges (16 atoms, 1,200 k-points, spin-polarised): 10 min on 16 vCPUs (Intel Xeon)."]}}